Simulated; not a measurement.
{"formula": "GaAlP2", "space_group": "I-42d", "property": "point defect", "of": {"defect": "Pm on Ga's site"}, "method": {"name": "r²SCAN supercell at one k-point, searched from several starting structures in PBEsol, corrected for its size, and set against HSE06's band edges, with the 4f electrons of Pm held in the core, as many as Pm³⁺ has", "program": "VASP 6.6.1, with our DFT code for the band edges and the permittivity, and pydefect 0.10.1 for the correction", "known_error": "This sort of defect wasn't checked systematically, but donors' levels deeper than 0.1 eV were 0.4 eV from measured ones on average, and anion vacancies' 0.6 eV; any level at which the 4f shell of Pm gains or loses an electron is missing, and so is any charge that needs one; formation energies were 0.5 eV off for Schottky and Frenkel pairs, nearly all in halides, and a like calculation of neutral oxygen vacancies was 0.8 eV off."}, "notes": ["The 4f electrons of Pm are held in the core, so any band edge, level or trapping that they would bring is left out.", "The remaining notes are on the crystal's structure and ground state.", "The gap in r²SCAN is typically 20 to 30% too narrow, by our tests."], "caution": "Some of these results are doubtful; see the notes after them.", "values": {"host_band_gap_eV": 2.28, "stable_charges": [0], "transition_levels": [], "formation_energy_with_fermi_level_at_valence_band_top_eV": {"+2": 3.28, "+1": 2.75, "0": 2.45, "-2": 7.86}, "formation_energy_with_fermi_level_in_mid_gap_eV": 2.45, "growth_for_these_energies": {"favours_the_defect": "most", "chemical_potentials_from_elements_at_0_K_eV": {"Pm": -2.59, "Ga": -0.01}, "in_equilibrium_with": ["solid GaP from the Materials Project", "solid PmP (structure by analogy)"]}}, "structure": {"cell": {"a": 5.465, "c": 10.935}, "sites": [["Ga", "4a", 0, 0, 0], ["Al", "4b", 0, 0, 0.5], ["P", "8d", 0.2496, 0.25, 0.125]], "relaxed_in": "r²SCAN", "starting_structure": "a calculated one from the Alexandria database"}, "ground_state": {"method": "r²SCAN", "program": "our DFT code", "energy_above_hull_meV_per_atom": 4, "magnetic_order": "none"}, "notes_on_the_results": {"notes": ["Charges from +2 to −2 were calculated, in a supercell of 48 atoms whose images lie 10.2 Å apart. There, at one mean-value k-point, away from Γ, VASP relaxed 17 defect structures with PBEsol, and then, with r²SCAN, the best at each charge that the defect held. A relaxation stops, often at its first step in the second functional, once it is predicted to gain under 4 meV more in the first or 8 meV in the second, and that gain is counted. One that runs out of steps may have up to 50 meV left. The size correction (after Kumagai and Oba) uses a static permittivity of 10.4.", "Aligned by the mean electrostatic potential, HSE06's valence-band top lies 0.29 eV below r²SCAN's, and its conduction-band bottom 0.08 eV above r²SCAN's, whose gap is 1.92 eV with the supercell's settings. Unless it is said below, a deep level stays put while those edges move, so its depth changes by that edge's shift.", "The defect is neutral at every Fermi level, with no level in the gap. No positive state was found to be stable in the gap (though the crossing (+1/0) lies only 0.30 eV inside the valence band). No negative state was found to be stable in the gap (though the crossing (0/−2) lies only 0.42 eV inside the conduction band).", "At a charge of 0, it has 4 P at 2.71 Å, where Ga had 4 P at 2.37 Å.", "These energies put the crystal 4 meV per atom above its competing phases of other formulas, which is within the functional's error, so it is taken as level with them, which narrows the chemical potentials' range or fixes them.", "The supercell's shape and volume were held, and the strain around this Pm reaches its images, so the formation energies may be too high or too low.", "At a charge of +2, +1 and −2, where it isn't stable, the last carriers may be the band's own, which only so small a cell holds near the defect. An electron that might trap itself beside it wasn't sought. Only the nearest neighbours are listed, so longer bonds may be left out.", "Another form of this crystal is 1 meV per atom lower, so this one may be unstable to a distortion that this supercell can't hold."]}, "run_times": {"this_property": ["Our DFT code, r²SCAN single point (8 atoms, 75 k-points): 6 s on 4 vCPUs (AMD EPYC).", "Our DFT code, HSE06 single point with band energies (8 atoms, 75 k-points, bands at 3 k-points): 28 s on 16 vCPUs (AMD EPYC).", "Our DFT code, r²SCAN single point with band energies (8 atoms, 147 k-points, bands at 4 k-points): 9 s on 4 vCPUs (AMD EPYC).", "Our DFT code, r²SCAN DFPT Γ-point phonons, permittivity and Born charges with their ground state (8 atoms, 5×5×5 k-mesh, further k-points of its own for the field's response): 27 s on 16 vCPUs (AMD EPYC).", "pydefect, finite-size charge corrections, 22 runs: 2 to 3 s each on 4 vCPUs (AMD EPYC), summing to 48 s.", "Its runs, timed or not, include those on the perfect crystal, and any on an element, but not those behind its hull of competing phases."]}}